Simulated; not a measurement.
{"series": "Ti(C2H5)Br3* + H* → TiBr3* + C2H6*, on the clean faces of conductors", "what_changes": "the face", "about": "These values are gathered from the members' own records, and the series may have further members that aren't given here. A pair of members is compared in the methods that have both. The methods disagree on it if two put it in opposite orders, each by more than any stated margin, and it's otherwise too close to tell if one is within that margin. Signs are counted likewise. A percentage is null where the mean size is within the margin. Agreement between methods doesn't show that they're right.", "quantities": [{"quantity": "the reaction's energy, in eV", "methods_and_checks": ["Plane-wave PAW DFT. rev-vdW-DF2 made the structures and vibrations, from starts that learned potentials proposed, and r²SCAN+rVV10, optB88-vdW and RPBE are single points on those structures. optB88-vdW is close kin to rev-vdW-DF2, so their agreement shows little, and RPBE has no dispersion, so it binds large fragments too weakly. A star marks what is adsorbed. Each fragment is alone in its cell on a clean face, where a film that grows is crowded and rough. Energies are electronic, with no zero-point energy unless they say so. Against 9 binding energies of H, O and small molecules on Ru, Rh and Ir, derived from measurements, the mean absolute error was 0.33 eV (29% of the mean size) in rev-vdW-DF2, 0.49 (43%) in r²SCAN+rVV10, 0.33 (29%) in optB88-vdW and 0.29 (25%) in RPBE. In rev-vdW-DF2, all of them were too strong. RPBE's error is mostly that of NH₃ and two alkanes, which it binds too weakly or not at all. In rev-vdW-DF2, 7 differences between them of over 0.2 eV (0.61 on average) were 25% off, and 100% had the right sign. So rev-vdW-DF2 missed our pass mark (0.2 eV and 25%, with differences under 50% off and 85% right in sign). Trends between faces are barely tested. No measured case had a halogen, a precursor or a large ligand, or was on Mo or a compound. In all 26 whole reactions that were checked against tabulated enthalpies (of metal halides, carbonyls and RuO₄), all four methods put the way from the gaseous precursor to the film too far uphill, by a mean 1.6 to 1.9 eV a molecule (47% to 57% of the mean size). Their spread doesn't show this error, and how it's shared among the steps is unknown."], "members": [{"member": "Al₃Ti(110)", "note": "TiBr3* has a moment in r²SCAN+rVV10 that differs from rev-vdW-DF2's by over 2 μB, so that energy may include the slab's own magnetism. TiBr3* had the program's warning on its electronic state: unconfirmed state.", "rev-vdW-DF2": -0.29, "r²SCAN+rVV10": -0.39, "optB88-vdW": -0.32, "RPBE": -0.88}, {"member": "γ-TiAl(110)", "note": "TiBr3* has a moment, but r²SCAN+rVV10 would make the whole slab a magnet. So that method ran without spin, and its energy includes rev-vdW-DF2's change with spin, of -0.00 eV. TiBr3* has a moment in RPBE that differs from rev-vdW-DF2's by over 2 μB, so that energy may include the slab's own magnetism.", "rev-vdW-DF2": 0.13, "r²SCAN+rVV10": 0.22, "optB88-vdW": 0.1, "RPBE": -0.48}], "agreement": {"margin": 0.05, "all methods but RPBE": {"on_each_member's_sign": {"agree": 2, "disagree": 0}, "on_each_pair's_order": {"agree": 1, "disagree": 0}}, "all methods": {"on_each_member's_sign": {"agree": 1, "disagree": 1}, "on_each_pair's_order": {"agree": 1, "disagree": 0}}, "r²SCAN+rVV10 against rev-vdW-DF2": {"on_each_member's_sign": {"agree": 2, "disagree": 0}, "on_each_pair's_order": {"agree": 1, "disagree": 0}, "mean_difference": -0.005, "mean_absolute_difference_as_percent_of_the_mean_size": 45.2, "mean_absolute_difference_in_changes_between_members_as_percent_of_their_mean_size": 45.2}, "optB88-vdW against rev-vdW-DF2": {"on_each_member's_sign": {"agree": 2, "disagree": 0}, "on_each_pair's_order": {"agree": 1, "disagree": 0}, "mean_difference": -0.03, "mean_absolute_difference_as_percent_of_the_mean_size": 14.3, "mean_absolute_difference_in_changes_between_members_as_percent_of_their_mean_size": 0.0}, "RPBE against rev-vdW-DF2": {"on_each_member's_sign": {"agree": 1, "disagree": 1}, "on_each_pair's_order": {"agree": 1, "disagree": 0}, "mean_difference": -0.6, "mean_absolute_difference_as_percent_of_the_mean_size": 285.7, "mean_absolute_difference_in_changes_between_members_as_percent_of_their_mean_size": 4.8}}}, {"quantity": "the barrier, as the rise from the reactants to the highest of them, the top and the products, in eV", "methods_and_checks": ["Plane-wave PAW DFT. rev-vdW-DF2 made the structures and vibrations, from starts that learned potentials proposed, and r²SCAN+rVV10, optB88-vdW and RPBE are single points on those structures. optB88-vdW is close kin to rev-vdW-DF2, so their agreement shows little, and RPBE has no dispersion, so it binds large fragments too weakly. A star marks what is adsorbed. Each fragment is alone in its cell on a clean face, where a film that grows is crowded and rough. Energies are electronic, with no zero-point energy unless they say so. Against 15 barriers of small molecules on Ru, Rh, Ir and NiAl, derived from measurements (three are those of functionals that match molecular beams, one of them RPBE), the mean absolute error was 0.41 eV (46% of the mean size) in rev-vdW-DF2, 0.50 (55%) in r²SCAN+rVV10, 0.35 (39%) in optB88-vdW and 0.16 (18%) in RPBE. On average rev-vdW-DF2 put the 7 from the gas 0.56 eV (77%) too low, the 5 splittings on the surface 0.29 eV (31%) too low and the 3 recombinations 0.28 eV (22%) too high. In rev-vdW-DF2, 29 differences between them of over 0.2 eV (0.87 on average) were 58% off, and 86% had the right sign. So rev-vdW-DF2 missed our pass mark (0.2 eV and 25%, with differences under 50% off and 85% right in sign). RPBE met it. Trends between faces are barely tested. No measured case had a halogen, a precursor or a large ligand, or was on Mo or a silicide. In all 26 whole reactions that were checked against tabulated enthalpies (of metal halides, carbonyls and RuO₄), all four methods put the way from the gaseous precursor to the film too far uphill, by a mean 1.6 to 1.9 eV a molecule (47% to 57% of the mean size). Their spread doesn't show this error, and how it's shared among the steps is unknown."], "members": [{"member": "Al₃Ti(110)", "note": "TiBr3* has a moment in r²SCAN+rVV10 that differs from rev-vdW-DF2's by over 2 μB, so that energy may include the slab's own magnetism. TiBr3* had the program's warning on its electronic state: unconfirmed state.", "rev-vdW-DF2": 0.84, "r²SCAN+rVV10": 0.85, "optB88-vdW": 0.82, "RPBE": 0.57}, {"member": "γ-TiAl(110)", "note": "TiBr3* has a moment, but r²SCAN+rVV10 would make the whole slab a magnet. So that method ran without spin, and its energy includes rev-vdW-DF2's change with spin, of -0.00 eV. TiBr3* has a moment in RPBE that differs from rev-vdW-DF2's by over 2 μB, so that energy may include the slab's own magnetism. ", "rev-vdW-DF2": 1.35, "r²SCAN+rVV10": 1.41, "optB88-vdW": 1.32, "RPBE": 1.12}], "agreement": {"margin": 0.05, "all methods but RPBE": {"on_each_member's_sign": {"agree": 2, "disagree": 0}, "on_each_pair's_order": {"agree": 1, "disagree": 0}}, "all methods": {"on_each_member's_sign": {"agree": 2, "disagree": 0}, "on_each_pair's_order": {"agree": 1, "disagree": 0}}, "r²SCAN+rVV10 against rev-vdW-DF2": {"on_each_member's_sign": {"agree": 2, "disagree": 0}, "on_each_pair's_order": {"agree": 1, "disagree": 0}, "mean_difference": 0.035, "mean_absolute_difference_as_percent_of_the_mean_size": 3.2, "mean_absolute_difference_in_changes_between_members_as_percent_of_their_mean_size": 9.8}, "optB88-vdW against rev-vdW-DF2": {"on_each_member's_sign": {"agree": 2, "disagree": 0}, "on_each_pair's_order": {"agree": 1, "disagree": 0}, "mean_difference": -0.025, "mean_absolute_difference_as_percent_of_the_mean_size": 2.3, "mean_absolute_difference_in_changes_between_members_as_percent_of_their_mean_size": 2.0}, "RPBE against rev-vdW-DF2": {"on_each_member's_sign": {"agree": 2, "disagree": 0}, "on_each_pair's_order": {"agree": 1, "disagree": 0}, "mean_difference": -0.25, "mean_absolute_difference_as_percent_of_the_mean_size": 22.8, "mean_absolute_difference_in_changes_between_members_as_percent_of_their_mean_size": 7.8}}}]}